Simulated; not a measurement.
{"formula": "YNiGa5", "space_group": "P4/mmm", "property": "orbital make-up of the electronic states", "method": {"name": "r²SCAN, with Löwdin's projections of the states", "program": "our DFT code", "known_error": "In our tests on 61 crystals, our DFT code and VASP agreed within 0.05 eV on a centre and 1 point on a share nine times in ten, but another choice of orbitals often changes a share by 10 to 60% of itself, and typically moves a centre by 0.1 eV, or by 0.3 for an early metal's d and 0.7 for a metal's p."}, "notes": ["Our DFT code projects the states on free atoms' orbitals, made orthogonal by Löwdin's method, and our own script averages over energy, so counts and shares are approximate.", "A shell's centre is the mean energy of the middle 80% of its filled states, over all its element's atoms, and its marks are the means around their 10% and 90% points. Its count includes its share of the bonds, so a formally empty shell has one too.", "Energies are from the Fermi level, and states are counted down to −12 eV, or −17 for Y 4d, Ga 4s and Ga 4p. A shell may have gaps between its marks, so its centre is a mean and needn't be a level. Weight in a distant band can pull a mark far out, and the centre too.", "Densities of states are of both spins, and are converged to about 5%, except beside narrow peaks and in dips. Those at the Fermi level are averaged over about 0.1 eV, so beside a steep edge they take in its tail.", "The rest of the states lies in shells that aren't named, such as most elements' outer s, or in no orbital, as between the atoms. Most metals' empty p shells aren't projected on, so their neighbours' counts and shares take in part of that weight.", "The d shell of Y is wide enough to take in part of the neighbours' states, so its weight in the filled states and at the Fermi level can be too high."], "structure": {"cell": {"a": 4.224, "c": 6.738}, "sites": [["Y", "1a", 0, 0, 0], ["Ni", "1b", 0, 0, 0.5], ["Ga", "1c", 0.5, 0.5, 0], ["Ga", "4i", 0, 0.5, 0.3088]], "relaxed_in": "r²SCAN", "starting_structure": "a calculated one from the Open Quantum Materials Database"}, "values": {"filled_shells": {"Y 4d": {"electrons_per_atom": 2.5, "centre_eV": -3.13, "lower_mark_eV": -7.2, "upper_mark_eV": -0.7}, "Ni 3d": {"electrons_per_atom": 8.8, "centre_eV": -2.65, "lower_mark_eV": -3.9, "upper_mark_eV": -1.5}, "Ga 4s": {"electrons_per_atom": 1.1, "centre_eV": -6.69, "lower_mark_eV": -9.9, "upper_mark_eV": -2.7}, "Ga 4p": {"electrons_per_atom": 2.0, "centre_eV": -3.83, "lower_mark_eV": -8.5, "upper_mark_eV": -1.0}}, "states_at_the_fermi_level_per_eV_per_atom": 0.37, "mean_states_per_eV_per_atom_in_ranges_from_the_fermi_level": {"−1.5 to 0 eV": 0.32, "−0.3 to 0 eV": 0.32, "0 to 0.3 eV": 0.38, "0 to 1.5 eV": 0.37}, "shares_at_the_fermi_level_percent": {"Ga 4p": 47, "Ni 3d": 17, "Ga 4s": 16, "Y 4d": 15, "the rest": 3}, "states_at_the_fermi_level_per_eV_per_atom_of_its_element": {"Y 4d": 0.4, "Ni 3d": 0.44, "Ga 4s": 0.085, "Ga 4p": 0.24}}, "ground_state": {"method": "r²SCAN", "program": "our DFT code", "energy_above_hull_meV_per_atom": 23, "magnetic_order": "none"}, "notes_on_the_results": {"notes": ["Within 1.5 eV of the Fermi level the density of states, per eV and atom and averaged over about 0.1 eV, is highest (0.52) at the lower end of that range. Within 1.5 eV of the Fermi level it is lowest (0.25) at −0.35 eV."]}, "run_times": {"this_property": ["Our DFT code, r²SCAN single point with density of states (7 atoms, 486 k-points, 2,560-point k-mesh for the density of states): 47 s on 4 vCPUs (AMD EPYC)."]}}